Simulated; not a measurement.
{"formula": "Li2CdSnS4", "space_group": "Pmn2_1", "property": "band gap under pressure", "method": {"name": "r²SCAN, from cells of slightly less and more volume with the shape and atoms relaxed, at 0 K", "program": "dft", "known_error": "In our tests of r²SCAN on nine mostly stiff crystals without moments, the gap's dE/d ln V was on average 1.0 eV from the measured one and its dE/dP 7 meV per GPa, though a soft crystal's error per GPa can be many times that."}, "notes": ["The slopes leave out spin–orbit coupling, which can change them.", "The remaining notes are on the crystal's structure and ground state.", "The gap in r²SCAN is typically 20 to 30% too narrow, by our tests."], "values": {"gap_slope_with_pressure_meV_per_GPa": 54.1, "gap_slope_with_log_volume_eV": -2.11, "least_direct_gap_slope_with_log_volume_eV": -2.11, "hydrostatic_bulk_modulus_GPa": 39.1}, "structure": {"cell": {"a": 8, "b": 6.988, "c": 6.536}, "sites": [["Li", "4b", 0.2482, 0.1684, 0], ["Cd", "2a", 0, 0.3419, 0.5], ["Sn", "2a", 0, 0.6698, 0.9977], ["S", "2a", 0, 0.3424, 0.1089], ["S", "2a", 0, 0.6847, 0.63], ["S", "4b", 0.2408, 0.8375, 0.1257]], "relaxed_in": "r²SCAN", "starting_structure": "a measured one from the Crystallography Open Database"}, "ground_state": {"method": "r²SCAN", "program": "dft", "energy_above_hull_meV_per_atom": 0, "band_gap_eV": 2.47, "band_gap_with_spin_orbit_eV": 2.45, "magnetic_order": "none"}, "notes_on_the_results": {"notes": ["With 2% less and more volume (steps of 0.02 in ln V), and the shape and atoms relaxed, the pressure changes by +0.82 and −0.74 GPa, which is a bulk modulus of 39.1 GPa. Each 1% of volume changes a by 0.24%, b by 0.46% and c by 0.31%.", "The r²SCAN gap changes by +42 meV when squeezed and by −42 meV when stretched, so dE/d ln V is −2.11 eV and dE/dP is 54.1 meV per GPa.", "The gap stays direct, so the least direct gap has nearly the same slope."]}, "run_times": {"this_property": ["r²SCAN relaxation in a fixed cell, 6 runs (16 atoms, 120 k-points): from 14 s (1 step) to 31 s (5 steps) on 16 vCPUs (AMD EPYC), summing to 2.4 min.", "r²SCAN single point with band energies, 3 runs (16 atoms, 36 k-points, bands at 46 k-points): 11 to 15 s each on 16 vCPUs (AMD EPYC), summing to 37 s.", "Together these used 48 vCPU-minutes."]}}